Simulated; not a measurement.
{"formula": "Nb2Ir2SnSi", "space_group": "Pm", "property": "orbital make-up of the electronic states", "method": {"name": "r²SCAN, with Löwdin's projections of the states", "program": "our DFT code", "known_error": "In our tests on 61 crystals, our DFT code and VASP agreed within 0.05 eV on a centre and 1 point on a share nine times in ten, but another choice of orbitals often changes a share by 10 to 60% of itself, and typically moves a centre by 0.1 eV, or by 0.3 for an early metal's d and 0.7 for a metal's p."}, "notes": ["Our DFT code projects the states on free atoms' orbitals, made orthogonal by Löwdin's method, and our own script averages over energy, so counts and shares are approximate.", "A shell's centre is the mean energy of the middle 80% of its filled states, over all its element's atoms, and its marks are the means around their 10% and 90% points. Its count includes its share of the bonds, so a formally empty shell has one too.", "Energies are from the valence-band top, and states are counted down to −12 eV, or −17 for Nb 4d, Sn 5s, Sn 5p and Si 3p. A shell may have gaps between its marks, so its centre is a mean and needn't be a level. Weight in a distant band can pull a mark far out, and the centre too.", "The shares of the highest filled and the lowest empty state are means over any states that are degenerate with them. Those within 0.3 eV can differ, since a flatter band nearby can outweigh that state.", "The rest of the states lies in shells that aren't named, such as most elements' outer s, or in no orbital, as between the atoms. Most metals' empty p shells aren't projected on, so their neighbours' counts and shares take in part of that weight.", "These states are calculated without spin–orbit coupling, which would split Ir 5d and Sn 5p.", "The remaining notes are on the crystal's structure and ground state.", "In an intermetallic compound, boride, carbide or silicide of a transition metal, the gap in r²SCAN can be too wide as well as too narrow."], "structure": {"cell": {"a": 10.498, "b": 4.282, "c": 10.522, "beta": 109.45}, "sites": [["Nb", "1a", 0, 0, 0], ["Nb", "1a", 0.2432, 0, 0.7534], ["Nb", "1a", 0.4925, 0, 0.4867], ["Nb", "1a", 0.7508, 0, 0.2469], ["Nb", "1b", 0.1212, 0.5, 0.3643], ["Nb", "1b", 0.3693, 0.5, 0.1213], ["Nb", "1b", 0.6265, 0.5, 0.8762], ["Nb", "1b", 0.8677, 0.5, 0.621], ["Ir", "1a", 0.0012, 0, 0.2412], ["Ir", "1a", 0.2409, 0, 0.9995], ["Ir", "1a", 0.497, 0, 0.7476], ["Ir", "1a", 0.7358, 0, 0.4866], ["Ir", "1b", 0.1182, 0.5, 0.6341], ["Ir", "1b", 0.3682, 0.5, 0.3593], ["Ir", "1b", 0.6334, 0.5, 0.1306], ["Ir", "1b", 0.8802, 0.5, 0.8806], ["Sn", "1a", 0.498, 0, 0], ["Sn", "1a", 0.7474, 0, 0.7458], ["Sn", "1a", 0.9966, 0, 0.4961], ["Sn", "1b", 0.3682, 0.5, 0.6186], ["Si", "1a", 0.2462, 0, 0.2438], ["Si", "1b", 0.1199, 0.5, 0.8749], ["Si", "1b", 0.6211, 0.5, 0.3676], ["Si", "1b", 0.8748, 0.5, 0.1221]], "relaxed_in": "r²SCAN", "starting_structure": "a calculated one from the Open Quantum Materials Database"}, "values": {"filled_shells": {"Nb 4d": {"electrons_per_atom": 4.1, "centre_eV": -2.3, "lower_mark_eV": -5.5, "upper_mark_eV": -0.5}, "Ir 5d": {"electrons_per_atom": 7.9, "centre_eV": -3.21, "lower_mark_eV": -4.8, "upper_mark_eV": -1.6}, "Sn 5s": {"electrons_per_atom": 1.3, "centre_eV": -7.89, "lower_mark_eV": -9.2, "upper_mark_eV": -2.8}, "Sn 5p": {"electrons_per_atom": 2.9, "centre_eV": -2.96, "lower_mark_eV": -5.3, "upper_mark_eV": -0.5}, "Si 3p": {"electrons_per_atom": 2.9, "centre_eV": -3.06, "lower_mark_eV": -5.3, "upper_mark_eV": -0.6}}, "shares_within_0.3_eV_of_the_valence_band_top_percent": {"Nb 4d": 36, "Ir 5d": 29, "Sn 5p": 16, "Si 3p": 12, "the rest": 7}, "shares_within_0.3_eV_of_the_conduction_band_bottom_percent": {"Nb 4d": 89, "Si 3p": 3, "Ir 5d": 3, "Sn 5p": 3, "the rest": 3}, "shares_of_the_highest_filled_state_percent": {"Ir 5d": 36, "Nb 4d": 32, "Sn 5p": 15, "Si 3p": 10, "the rest": 8}, "shares_of_the_lowest_empty_state_percent": {"Nb 4d": 97, "the rest": 2}}, "ground_state": {"method": "r²SCAN", "program": "our DFT code", "energy_above_hull_meV_per_atom": 68, "magnetic_order": "none"}, "run_times": {"this_property": ["Our DFT code, r²SCAN single point with density of states (24 atoms, 63 k-points, 468-point k-mesh for the density of states): 5.2 min on 16 vCPUs (Intel Xeon)."]}}